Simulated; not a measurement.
{"formula": "Cs2Br3Cl6", "space_group": "C2/c", "property": "electric field gradients and quadrupole couplings", "method": {"name": "r²SCAN+rVV10", "program": "dft", "known_error": "In our tests on 74 crystals, none a known magnet or with a U, 83 quadrupole couplings lay typically 10% from the measured ones, but small ones can be far off, and in four salts with nearly degenerate d orbitals Fe's Mössbauer splittings were mostly 1.6 to 3 times too large."}, "notes": ["The gradients are for atoms at rest. Vzz is the tensor's principal value of largest size. A coupling is the size of eQVzz/h, for the isotope's tabulated quadrupole moment Q (Stone, IAEA, INDC(NDS)-0833, 2021). A site's number counts its element's sites in the structure's order.", "The gradients are those of the magnetic state, whose order, uneven filling of the orbitals or slight distortion can give a site a gradient or an asymmetry that the structure's symmetry forbids. Where it makes a site's atoms differ, the largest is given. An NQR line leaves out the hyperfine field of that order, which would split it.", "The remaining notes are on the crystal's structure and ground state.", "r²SCAN+rVV10 can choose the wrong magnetic order, or give one to a crystal that really has none."], "caution": "The crystal's structure or ground state is in some doubt; see the notes after the results.", "structure": {"cell": {"a": 19.589, "b": 5.026, "c": 15.146, "beta": 102.37}, "sites": [["Cs", "8f", 0.1408, 0.258, 0.0106], ["Br", "4e", 0, 0.253, 0.25], ["Br", "8f", 0.1602, 0.4966, 0.7646], ["Cl", "8f", 0.0259, 0.2516, 0.41], ["Cl", "8f", 0.1, 0.2338, 0.6458], ["Cl", "8f", 0.2181, 0.7563, 0.8929]], "relaxed_in": "r²SCAN+rVV10", "starting_structure": "a calculated one from the Alexandria database"}, "values": {"sites": {"Cs": {"Vzz_1e21_V_per_m2": -5.2, "asymmetry": 0.57, "isotope": "133Cs", "quadrupole_coupling_size_MHz": 0.431, "highest_NQR_line_MHz": 0.089}, "Br1": {"Vzz_1e21_V_per_m2": 106, "asymmetry": 0.52, "isotope": "79Br", "quadrupole_coupling_size_MHz": 788, "highest_NQR_line_MHz": 411}, "Br2": {"Vzz_1e21_V_per_m2": 109, "asymmetry": 0.23, "isotope": "79Br", "quadrupole_coupling_size_MHz": 813, "highest_NQR_line_MHz": 410}, "Cl1": {"Vzz_1e21_V_per_m2": 23.2, "asymmetry": 0.33, "Vzz_axis": "towards a neighbouring Br", "isotope": "35Cl", "quadrupole_coupling_size_MHz": 45.8, "highest_NQR_line_MHz": 23.3}, "Cl2": {"Vzz_1e21_V_per_m2": 27.0, "asymmetry": 0.14, "Vzz_axis": "towards a neighbouring Br", "isotope": "35Cl", "quadrupole_coupling_size_MHz": 53.3, "highest_NQR_line_MHz": 26.7}, "Cl3": {"Vzz_1e21_V_per_m2": 20.9, "asymmetry": 0.19, "Vzz_axis": "towards a neighbouring Br", "isotope": "35Cl", "quadrupole_coupling_size_MHz": 41.3, "highest_NQR_line_MHz": 20.8}}}, "ground_state": {"method": "r²SCAN+rVV10", "program": "dft", "energy_above_hull_meV_per_atom": 72, "magnetic_order": "ferromagnetic", "kind_of_order_is_decided_in_this_method": false}, "notes_on_the_results": {"notes": ["By Löwdin's projections, Cl1's p orbital along the axis of Vzz holds 1.48 electrons, and the two across it 1.89 each on average; Cl2's p orbital along the axis of Vzz holds 1.44 electrons, and the two across it 1.91 each on average; Cl3's p orbital along the axis of Vzz holds 1.52 electrons, and the two across it 1.90 each on average. These counts move charge from anions to cations, so they compare only between sites with like neighbours, and to about 0.03 electron. In our tests such counts followed large changes of a gradient, but not always those of about 10%.", "The remaining notes are on the crystal's structure and ground state.", "The crystal's relaxation moved far from the starting structure.", "The magnetic order is undecided, since the lowest states are too close to rank with confidence.", "The gap depends on the order: in r²SCAN+rVV10 and on the same k-points, another state, with opposed spins and no net moment, has a gap that is 0.09 eV wider.", "In r²SCAN+rVV10, a gap as narrow as this crystal's is often half the real one, or less."]}, "run_times": {"this_property": ["r²SCAN+rVV10 single point with electric field gradients (22 atoms, 80 k-points, spin-polarised): 81 s on 16 vCPUs (Intel Xeon).", "r²SCAN+rVV10 single point (22 atoms, 80 k-points, spin-polarised): 1.8 min on 16 vCPUs (Intel Xeon).", "Together these used 50 vCPU-minutes."]}}